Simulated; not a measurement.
{"formula": "Lu3SnC", "space_group": "Pm-3m", "property": "Mössbauer parameters", "of": {"nucleus": "119Sn"}, "method": {"name": "r²SCAN", "program": "dft", "known_error": "In our tests its isomer shifts missed 27 measured ones by 0.12 mm/s on average, and its splittings were typically a quarter off, and too large for tin(II)."}, "notes": ["The parameters are for atoms at rest. Velocities are for the γ ray of 23.87 keV.", "The isomer shift is against CaSnO₃ or SnO₂, from the density at the nucleus by a straight line that is fitted to the measured shifts of 27 sites. How well it ranks similar crystals hasn't been tested.", "The values leave out spin–orbit coupling."], "structure": {"cell": {"a": 4.726}, "sites": [["Lu", "3c", 0, 0.5, 0.5], ["Sn", "1a", 0, 0, 0], ["C", "1b", 0.5, 0.5, 0.5]], "relaxed_in": "r²SCAN", "starting_structure": "a calculated one from the Materials Project"}, "values": {"sites": {"Sn": {"isomer_shift_mm_per_s": 1.57, "quadrupole_splitting_mm_per_s": 0}}}, "ground_state": {"method": "r²SCAN", "program": "dft", "energy_above_hull_meV_per_atom": 0, "magnetic_order": "none"}, "notes_on_the_results": {"notes": ["By Löwdin's projections, Sn's valence shell holds 1.25 s and 3.16 p electrons. These counts move charge from anions to cations, so they compare only between sites with like neighbours, and to about 0.03 electron. In a few test crystals an s electron was worth about +3.6 mm/s of shift, and a p electron −0.4."]}, "run_times": {"this_property": ["r²SCAN single point with electric field gradients, 2 runs (5 atoms): 14 s (2,048 k-points) and 19 s (3,456 k-points) on 4 vCPUs (AMD EPYC).", "r²SCAN single point (5 atoms, 864 k-points): 10 s on 4 vCPUs (AMD EPYC).", "Together these used 2.9 vCPU-minutes."]}}